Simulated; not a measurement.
{"formula": "RbAgPuS3", "space_group": "Cmcm", "property": "band gap", "method": {"name": "HSE06, without phonons or spin–orbit coupling", "program": "dft", "known_error": "We have no test on such magnets, and in our tests on four magnetic dioxides of actinides HSE06 missed the measured gap by 0.3 eV on average."}, "notes": ["Whether the gap is direct is judged in the zone of the magnetic cell, which is twice as large as the crystal's primitive cell and folds its bands.", "Spin–orbit coupling, which is left out, splits a partly filled f shell, and may change this gap markedly.", "The remaining notes are on the crystal's structure and ground state.", "A partly filled 5f shell has several states in r²SCAN, and a calculation can end in one that is up to 0.1 eV per atom above the lowest, with another gap and another ranking of the magnetic orders.", "r²SCAN puts the filled 5f levels of plutonium too high and the empty ones too low, so the real gap may be much wider than r²SCAN's.", "r²SCAN+rVV10 can choose the wrong magnetic order, or give one to a crystal that really has none."], "caution": "The crystal's structure or ground state is in some doubt; see the notes after the results.", "structure": {"cell": {"a": 4.107, "b": 14.251, "c": 10.45}, "sites": [["Rb", "4c", 0, 0.2591, 0.25], ["Ag", "4c", 0, 0.5467, 0.25], ["Pu", "4a", 0, 0, 0], ["S", "4c", 0, 0.9414, 0.25], ["S", "8f", 0, 0.3775, 0.5381]], "relaxed_in": "r²SCAN+rVV10", "starting_structure": "a calculated one from the Open Quantum Materials Database"}, "values": {"band_gap_eV": 1.42, "gap_type": "indirect", "least_direct_gap_eV": 1.55, "band_gap_with_spin_orbit_eV": null}, "ground_state": {"method": "r²SCAN+rVV10", "program": "dft", "energy_above_hull_meV_per_atom": 0, "band_gap_eV": 0.32, "band_gap_with_spin_orbit_eV": 0.28, "magnetic_order": "antiferromagnetic", "kind_of_order_is_decided_in_this_method": false}, "notes_on_the_results": {"notes": ["HSE06 with spin–orbit coupling isn't set up here for magnets. The change that the coupling makes in r²SCAN+rVV10 would leave a gap of 1.38 eV, but what it does to this partly filled shell there needn't hold in HSE06.", "The remaining notes are on the crystal's structure and ground state.", "The ground state's moments on plutonium are the spins alone, without the orbital moments that spin–orbit coupling brings. The real moments on plutonium, and their order, may be quite different, or they may vanish.", "The magnetic order is undecided, since the lowest states are too close to rank with confidence."]}, "run_times": {"this_property": ["HSE06 single point with band energies, 2 runs (24 atoms, 12 k-points, bands at 6 k-points, spin-polarised): 14 to 28 min each on 32 vCPUs (Intel Xeon).", "PBEsol+U single point, with its SCF unconverged (24 atoms, 6 k-points, spin-polarised): 2.2 min on 4 vCPUs (Intel Xeon).", "PBEsol+U single point, 2 runs (24 atoms, 6 k-points, spin-polarised): 50 s to 8.3 min each on 4 vCPUs (Intel Xeon).", "PBEsol+U search for the lowest filling of the orbitals (24 atoms, 6 k-points, spin-polarised, light settings): 5.2 min on 4 vCPUs (Intel Xeon).", "Together these used 23 vCPU-hours."]}}